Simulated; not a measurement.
{"material": "amorphous Sc₀.₇Ta₀.₃O₁.₈ on Si", "family": "amorphous insulators on silicon, germanium and other cubic channels", "design": {"channel": "Si", "host": "Sc", "guest": "Ta", "share": 0.3, "nitrogen": 0}, "what": "one cell of amorphous Sc₀.₇Ta₀.₃O₁.₈", "formula": "Sc25Ta11O65", "method": "Quenched from the melt with the learned potential PET-MAD, which also gave the vibrations, and relaxed with its cell in r²SCAN (our DFT code). The gap with vibrations is from one snapshot, so its difference from the gap at rest is noisy. A gap is at Γ. It passes over one filled level for every 20 anions, and up to as many empty ones that are spread over fewer than ten atoms. Our DFT code is version 0.2.0, and VASP is version 6.6.1, in our patched build r10. PET-MAD gives forces in two ways, as the gradient of its energy and by a quicker direct prediction, which needn't agree with it. This cell was quenched with the gradient, and the glasses in the method's own check against measurements with the direct forces. The optical permittivity is from r²SCAN in VASP.", "check_against_measurements": {"summary": "This method failed its check, against internal photoemission from one group on 12 channels and photoemission from seven groups on silicon. Between channels, a change in the insulator's conduction edge over the channel's valence edge was 0.68 eV off (root mean square), where 0.5 was allowed and predicting no change gives 0.70. A change of insulator was 0.69 eV off for electrons, against 0.64, and 0.87 for holes, against 0.92. Without silica, both were about twice as far off as predicting no change. Against internal photoemission, the conduction edges of insulators other than silica lay 0.5 eV too low on silicon, on average, and 0.5 eV too high on germanium. Barriers for holes were 0.7 eV too high on average, and Al₂O₃'s and HfO₂'s on silicon 0.9 to 2.3 eV too high. Nine of the alloy channels weren't compared, SiGe among them. The channel's gap, which the barrier for electrons subtracts, is unchecked, as are the density, the permittivity and the bonds.", "properties": {}}, "caveats": ["By our own rule, a cell is partly crystallised if its cations' strongest Bragg peak is over half a perfect crystal's. Glassy ones have 0.15 to 0.4 of it, and some lie between.", "The hybrid's gaps of these glasses can miss those of real films by about 2 eV either way. Silica's is 9.9 eV against a measured 8.9 (Afanas'ev and Stesmans, 2000)."], "quench_ps": 14.1, "partly_crystallised": false, "density_g_cm3": 5.037, "optical_permittivity_zz": 3.981, "gap_ev": {"r2scan": 4.107, "hse06": 5.217, "dielectric_dependent_pbe0": 6.0, "dielectric_dependent_pbe0_with_vibrations": 5.72}, "cations": {"Sc": {"anions_around": 5.8, "median_bond_angstrom": 2.105}, "Ta": {"anions_around": 5.727, "median_bond_angstrom": 1.974}}, "largest_force_left_ev_angstrom": 0.039, "structure_from_learned_potential": {"lattice_angstrom": [[11.118, 0.0, 0.0], [0.0, 11.118, 0.0], [0.0, 0.0, 11.118]], "sites_fractional": [["O", 0.9565, 0.8952, 0.9224], ["Sc", 0.8609, 0.6367, 0.5912], ["Sc", 0.369, 0.6985, 0.3516], ["Sc", 0.5002, 0.9421, 0.2831], ["O", 0.5928, 0.9081, 0.1281], ["O", 0.8829, 0.3456, 0.0914], ["O", 0.9758, 0.9606, 0.4955], ["Sc", 0.0684, 0.12, 0.4326], ["Sc", 0.772, 0.9251, 0.1299], ["Ta", 0.0885, 0.0104, 0.9071], ["O", 0.0665, 0.3302, 0.6626], ["O", 0.1846, 0.9579, 0.4076], ["Sc", 0.8411, 0.2013, 0.9357], ["Ta", 0.2746, 0.2175, 0.2343], ["O", 0.4071, 0.1828, 0.9898], ["O", 0.9352, 0.3732, 0.8598], ["O", 0.4968, 0.0404, 0.45], ["O", 0.5373, 0.6455, 0.1311], ["Sc", 0.7385, 0.7865, 0.3643], ["O", 0.5335, 0.1305, 0.7199], ["Sc", 0.3798, 0.149, 0.8199], ["Sc", 0.2099, 0.9463, 0.2179], ["O", 0.7237, 0.6498, 0.4823], ["O", 0.4476, 0.8451, 0.8917], ["O", 0.9032, 0.1605, 0.5459], ["Ta", 0.9083, 0.4872, 0.9842], ["O", 0.0451, 0.6073, 0.6113], ["Ta", 0.5811, 0.2959, 0.6626], ["O", 0.8434, 0.1222, 0.771], ["Sc", 0.6562, 0.5143, 0.8068], ["O", 0.1285, 0.1215, 0.252], ["O", 0.1512, 0.8106, 0.601], ["Ta", 0.8582, 0.7666, 0.853], ["O", 0.8149, 0.749, 0.2033], ["O", 0.5086, 0.362, 0.846], ["O", 0.5731, 0.4769, 0.641], ["O", 0.7223, 0.3377, 0.7582], ["Sc", 0.4967, 0.2139, 0.4126], ["O", 0.2407, 0.0364, 0.8224], ["O", 0.3616, 0.0733, 0.219], ["O", 0.4333, 0.2962, 0.5724], ["O", 0.8684, 0.2197, 0.3046], ["Sc", 0.5502, 0.9713, 0.6042], ["O", 0.1911, 0.1299, 0.5668], ["O", 0.2887, 0.2992, 0.7672], ["O", 0.5073, 0.6198, 0.8406], ["Sc", 0.2065, 0.4939, 0.0899], ["O", 0.8184, 0.0915, 0.0751], ["O", 0.1866, 0.4649, 0.9126], ["Sc", 0.7607, 0.1164, 0.4117], ["O", 0.3849, 0.6831, 0.548], ["O", 0.1658, 0.9585, 0.0431], ["Ta", 0.4343, 0.7617, 0.7486], ["O", 0.0398, 0.1698, 0.9295], ["O", 0.659, 0.2413, 0.5252], ["O", 0.5493, 0.7901, 0.3807], ["O", 0.7491, 0.5213, 0.9696], ["O", 0.0765, 0.8108, 0.2578], ["O", 0.0247, 0.5448, 0.1087], ["Sc", 0.3596, 0.4831, 0.8429], ["O", 0.6267, 0.1791, 0.2933], ["O", 0.1921, 0.6846, 0.4193], ["O", 0.7299, 0.9919, 0.5688], ["O", 0.6111, 0.399, 0.1465], ["O", 0.7305, 0.8094, 0.9543], ["Sc", 0.5601, 0.7767, 0.0127], ["Sc", 0.7414, 0.2434, 0.1726], ["Sc", 0.5598, 0.6204, 0.5249], ["Ta", 0.2141, 0.6402, 0.5948], ["O", 0.0856, 0.301, 0.4148], ["Sc", 0.2479, 0.2971, 0.5696], ["Ta", 0.0787, 0.826, 0.4339], ["O", 0.7757, 0.6373, 0.7544], ["Sc", 0.2106, 0.9758, 0.6446], ["O", 0.2274, 0.4778, 0.5474], ["Sc", 0.9645, 0.6616, 0.248], ["O", 0.1643, 0.3367, 0.1561], ["O", 0.6624, 0.2377, 0.9931], ["Sc", 0.1176, 0.3194, 0.8316], ["O", 0.4993, 0.5416, 0.3627], ["O", 0.8726, 0.8342, 0.694], ["Sc", 0.9983, 0.3416, 0.2534], ["O", 0.314, 0.5689, 0.2171], ["O", 0.3821, 0.9132, 0.6689], ["O", 0.3146, 0.2538, 0.3895], ["O", 0.3531, 0.8398, 0.2494], ["O", 0.2902, 0.6466, 0.7556], ["O", 0.9568, 0.6426, 0.9083], ["Ta", 0.4802, 0.5067, 0.1979], ["O", 0.5751, 0.7829, 0.6586], ["O", 0.4019, 0.4654, 0.0197], ["O", 0.9753, 0.5001, 0.3365], ["Sc", 0.8814, 0.3043, 0.6672], ["Ta", 0.5116, 0.3107, 0.0169], ["Sc", 0.0359, 0.4511, 0.5035], ["O", 0.0444, 0.9946, 0.7289], ["O", 0.7513, 0.9613, 0.311], ["O", 0.4131, 0.3199, 0.185], ["O", 0.8694, 0.4525, 0.5739], ["O", 0.9259, 0.7379, 0.4264], ["Ta", 0.8863, 0.0103, 0.646]]}, "structure_after_r2scan": {"lattice_angstrom": [[11.158, -0.113, -0.045], [-0.113, 11.0, -0.187], [-0.045, -0.187, 11.164]], "sites_fractional": [["O", 0.9587, 0.8999, 0.9175], ["Sc", 0.8584, 0.635, 0.5872], ["Sc", 0.3687, 0.7, 0.3545], ["Sc", 0.4962, 0.9572, 0.2747], ["O", 0.5921, 0.9096, 0.1255], ["O", 0.8774, 0.3431, 0.084], ["O", 0.9844, 0.9597, 0.4981], ["Sc", 0.0705, 0.1207, 0.4341], ["Sc", 0.7719, 0.9253, 0.1313], ["Ta", 0.0928, 0.0129, 0.9043], ["O", 0.0587, 0.3328, 0.6568], ["O", 0.1904, 0.9594, 0.4089], ["Sc", 0.8387, 0.2003, 0.9375], ["Ta", 0.2692, 0.2207, 0.2379], ["O", 0.4122, 0.1668, 0.9737], ["O", 0.9341, 0.3713, 0.856], ["O", 0.4823, 0.0442, 0.4458], ["O", 0.5397, 0.6486, 0.134], ["Sc", 0.7501, 0.8035, 0.3767], ["O", 0.5387, 0.1295, 0.741], ["Sc", 0.4247, 0.0376, 0.8449], ["Sc", 0.2102, 0.9439, 0.2154], ["O", 0.7213, 0.6548, 0.4791], ["O", 0.4598, 0.8631, 0.888], ["O", 0.9006, 0.158, 0.5423], ["Ta", 0.9099, 0.4875, 0.9819], ["O", 0.0451, 0.6105, 0.6097], ["Ta", 0.574, 0.2833, 0.6795], ["O", 0.8392, 0.1197, 0.7658], ["Sc", 0.6531, 0.5165, 0.8105], ["O", 0.128, 0.1135, 0.2532], ["O", 0.1602, 0.8154, 0.6021], ["Ta", 0.8597, 0.7645, 0.8533], ["O", 0.8114, 0.7532, 0.2126], ["O", 0.5087, 0.3734, 0.8495], ["O", 0.5704, 0.4799, 0.6484], ["O", 0.7204, 0.344, 0.7609], ["Sc", 0.4969, 0.2172, 0.4205], ["O", 0.2461, 0.032, 0.8213], ["O", 0.3564, 0.0743, 0.215], ["O", 0.4349, 0.2923, 0.5806], ["O", 0.8548, 0.2332, 0.3018], ["Sc", 0.5535, 0.9274, 0.5546], ["O", 0.1907, 0.138, 0.5683], ["O", 0.2806, 0.3408, 0.7561], ["O", 0.5096, 0.638, 0.8551], ["Sc", 0.2022, 0.4939, 0.0962], ["O", 0.8122, 0.0925, 0.0724], ["O", 0.1773, 0.4695, 0.9216], ["Sc", 0.7593, 0.1263, 0.4112], ["O", 0.3896, 0.6875, 0.5572], ["O", 0.1681, 0.9594, 0.0402], ["Ta", 0.4407, 0.7568, 0.743], ["O", 0.0429, 0.1718, 0.9288], ["O", 0.6553, 0.233, 0.5373], ["O", 0.5552, 0.8198, 0.4005], ["O", 0.7528, 0.525, 0.9715], ["O", 0.0786, 0.8052, 0.2596], ["O", 0.0205, 0.5432, 0.1138], ["Sc", 0.3488, 0.4847, 0.8469], ["O", 0.6184, 0.1746, 0.2936], ["O", 0.1974, 0.686, 0.4218], ["O", 0.7341, 0.9709, 0.5503], ["O", 0.6051, 0.396, 0.1486], ["O", 0.7342, 0.8059, 0.9572], ["Sc", 0.5631, 0.7702, 0.0083], ["Sc", 0.7291, 0.2449, 0.1704], ["Sc", 0.5623, 0.6066, 0.5274], ["Ta", 0.2124, 0.6413, 0.5958], ["O", 0.0821, 0.299, 0.4042], ["Sc", 0.2541, 0.306, 0.5758], ["Ta", 0.0854, 0.8262, 0.4344], ["O", 0.7788, 0.6338, 0.7527], ["Sc", 0.2163, 0.9856, 0.6436], ["O", 0.2245, 0.4813, 0.5357], ["Sc", 0.9564, 0.6597, 0.2521], ["O", 0.1591, 0.3353, 0.1607], ["O", 0.6563, 0.236, 0.9897], ["Sc", 0.1171, 0.3216, 0.8247], ["O", 0.4961, 0.5477, 0.3604], ["O", 0.8723, 0.8339, 0.6951], ["Sc", 0.9905, 0.3443, 0.2484], ["O", 0.3142, 0.5728, 0.2204], ["O", 0.3978, 0.9182, 0.6755], ["O", 0.319, 0.2637, 0.3901], ["O", 0.3565, 0.8392, 0.2514], ["O", 0.2932, 0.6471, 0.7557], ["O", 0.9599, 0.6449, 0.9103], ["Ta", 0.4784, 0.5079, 0.1922], ["O", 0.5814, 0.7659, 0.6578], ["O", 0.3976, 0.4664, 0.023], ["O", 0.9704, 0.5007, 0.3398], ["Sc", 0.8738, 0.3058, 0.6665], ["Ta", 0.5033, 0.304, 0.009], ["Sc", 0.0326, 0.4453, 0.5031], ["O", 0.0461, 0.0029, 0.7252], ["O", 0.7613, 0.9722, 0.3066], ["O", 0.4044, 0.3138, 0.1718], ["O", 0.8649, 0.4509, 0.5699], ["O", 0.9285, 0.7399, 0.4289], ["Ta", 0.8866, 0.0067, 0.6426]]}, "run_times": ["r²SCAN and HSE06 on the channel's crystal in our DFT code (8 atoms): 26 s on 16 vCPUs (Intel Xeon).", "melt and quench of the insulator on the channel with PET-MAD, 10 runs (216 atoms): 497 to 1,253 s each on 16 vCPUs (AMD EPYC, Intel Xeon).", "r²SCAN relaxation of the stack in our DFT code, 10 runs (216 atoms): 117 to 337 s each on 16 vCPUs (AMD EPYC, Intel Xeon).", "melt, quench and vibrations of the glass with PET-MAD, on its energy's gradient, 6 runs (101 atoms): 2,074 to 4,147 s each on 4 vCPUs (AMD EPYC, Intel Xeon).", "r²SCAN relaxation of the glass in our DFT code, 6 runs (101 atoms): 94 to 282 s each on 16 vCPUs (AMD EPYC, Intel Xeon).", "levels of the glass in our DFT code, once with HSE06 and twice with dielectric-dependent PBE0, 6 runs (101 atoms): 212 to 426 s each on 16 vCPUs (AMD EPYC, Intel Xeon)."]}